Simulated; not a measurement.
{"formula": "C26H26F6N8O6Si", "space_group": "P-1", "property": "electric field gradients and quadrupole couplings", "method": {"name": "r²SCAN+rVV10", "program": "dft", "known_error": "In our tests on 74 crystals, 83 quadrupole couplings of various elements lay typically 10% from the measured ones, and within 25% four times in five, though small ones can be far off."}, "notes": ["The gradients are for atoms at rest. Vzz is the tensor's principal value of largest size. A coupling is the size of eQVzz/h, for the isotope's tabulated quadrupole moment Q (Stone, IAEA, INDC(NDS)-0833, 2021). A site's number counts its element's sites in the structure's order.", "Our tests had no ²H, and no ¹⁴N in a molecule. Where water or a CH₃, NH₃ or NH₄ group turns, a measured coupling is an average, and can be far smaller.", "The remaining notes are on the crystal's structure and ground state.", "In a crystal of molecules, the gap in r²SCAN+rVV10 was typically 35 to 45% narrower than by G₀W₀ in our tests."], "caution": "Some of these results are doubtful; see the notes after them.", "structure": {"cell": {"a": 6.304, "b": 7.644, "c": 14.89, "alpha": 105.18, "beta": 99.74, "gamma": 93.71}, "sites": [["Si", "1a", 0, 0, 0], ["C", "2i", 0.0886, 0.7698, 0.4483], ["C", "2i", 0.0848, 0.2143, 0.3911], ["C", "2i", 0.1245, 0.8716, 0.6165], ["C", "2i", 0.1189, 0.3156, 0.5606], ["C", "2i", 0.2123, 0.8629, 0.5369], ["C", "2i", 0.2052, 0.3096, 0.4811], ["C", "2i", 0.2671, 0.4938, 0.8882], ["C", "2i", 0.36, 0.2795, 0.3003], ["C", "2i", 0.3865, 0.7143, 0.8048], ["C", "2i", 0.4166, 0.5478, 0.8398], ["C", "2i", 0.3994, 0.7134, 0.145], ["C", "2i", 0.4148, 0.5578, 0.1763], ["C", "2i", 0.4475, 0.2388, 0.9029], ["O", "2i", 0.0511, 0.697, 0.286], ["O", "2i", 0.3547, 0.8437, 0.3715], ["O", "2i", 0.4678, 0.4085, 0.3614], ["N", "2i", 0.1709, 0.7697, 0.3642], ["N", "2i", 0.1654, 0.1953, 0.3087], ["N", "2i", 0.2872, 0.3438, 0.918], ["N", "2i", 0.4219, 0.2051, 0.2163], ["H", "2i", 0.0792, 0.1051, 0.249], ["H", "2i", 0.1328, 0.5693, 0.9051], ["H", "2i", 0.2172, 0.9481, 0.6856], ["H", "2i", 0.1775, 0.3057, 0.9554], ["H", "2i", 0.2155, 0.3845, 0.6296], ["H", "2i", 0.2615, 0.6747, 0.7402], ["H", "2i", 0.2691, 0.7963, 0.1579], ["H", "2i", 0.3264, 0.8171, 0.8575], ["H", "2i", 0.2939, 0.5205, 0.2136], ["H", "2i", 0.3721, 0.9303, 0.5427], ["H", "2i", 0.3657, 0.3758, 0.4887], ["H", "2i", 0.3167, 0.1171, 0.162], ["H", "2i", 0.4479, 0.1236, 0.932], ["F", "2i", -0.0027, 0.0028, 0.1143], ["F", "2i", 0.0399, 0.2332, 0.0314], ["F", "2i", 0.2697, -0.0044, 0.0198]], "relaxed_in": "r²SCAN+rVV10", "starting_structure": "a measured one from the Crystallography Open Database"}, "values": {"sites": {"Si": {"Vzz_1e21_V_per_m2": -1.09, "asymmetry": 0.58}, "C1": {"Vzz_1e21_V_per_m2": 2.77, "asymmetry": 0.98}, "C2": {"Vzz_1e21_V_per_m2": -3.32, "asymmetry": 0.51}, "C3": {"Vzz_1e21_V_per_m2": 1.81, "asymmetry": 0.44}, "C4": {"Vzz_1e21_V_per_m2": 3.58, "asymmetry": 0.25}, "C5": {"Vzz_1e21_V_per_m2": 3.49, "asymmetry": 0.25}, "C6": {"Vzz_1e21_V_per_m2": 2.68, "asymmetry": 0.58}, "C7": {"Vzz_1e21_V_per_m2": -3.35, "asymmetry": 0.71}, "C8": {"Vzz_1e21_V_per_m2": 2.32, "asymmetry": 0.72}, "C9": {"Vzz_1e21_V_per_m2": 2.62, "asymmetry": 0.66}, "C10": {"Vzz_1e21_V_per_m2": 3.07, "asymmetry": 0.12}, "C11": {"Vzz_1e21_V_per_m2": 3.29, "asymmetry": 0.15}, "C12": {"Vzz_1e21_V_per_m2": 4.41, "asymmetry": 0.13}, "C13": {"Vzz_1e21_V_per_m2": -3.64, "asymmetry": 0.68}, "O1": {"Vzz_1e21_V_per_m2": -21.4, "asymmetry": 0.82, "isotope": "17O", "quadrupole_coupling_size_MHz": 13.3, "highest_NQR_line_MHz": 3.61}, "O2": {"Vzz_1e21_V_per_m2": -21.9, "asymmetry": 0.72, "isotope": "17O", "quadrupole_coupling_size_MHz": 13.5, "highest_NQR_line_MHz": 3.75}, "O3": {"Vzz_1e21_V_per_m2": -13.9, "asymmetry": 0.43, "isotope": "17O", "quadrupole_coupling_size_MHz": 8.61, "highest_NQR_line_MHz": 2.5}, "N1": {"Vzz_1e21_V_per_m2": -2.56, "asymmetry": 0.24, "Vzz_axis": "at 60° to its shortest bond (to O)", "isotope": "14N", "quadrupole_coupling_size_MHz": 1.27, "highest_NQR_line_MHz": 1.03}, "N2": {"Vzz_1e21_V_per_m2": -8.23, "asymmetry": 0.24, "Vzz_axis": "at 89° to the line to its nearest atom, an H", "isotope": "14N", "quadrupole_coupling_size_MHz": 4.07, "highest_NQR_line_MHz": 3.3}, "N3": {"Vzz_1e21_V_per_m2": 1.76, "asymmetry": 0.02, "Vzz_axis": "at 87° to the line to its nearest atom, an H", "isotope": "14N", "quadrupole_coupling_size_MHz": 0.869, "highest_NQR_line_MHz": 0.656}, "N4": {"Vzz_1e21_V_per_m2": -9.39, "asymmetry": 0.26, "Vzz_axis": "at 84° to the line to its nearest atom, an H", "isotope": "14N", "quadrupole_coupling_size_MHz": 4.64, "highest_NQR_line_MHz": 3.79}, "H1": {"Vzz_1e21_V_per_m2": 3.35, "asymmetry": 0.22, "isotope": "2H", "quadrupole_coupling_size_MHz": 0.232, "highest_NQR_line_MHz": 0.186}, "H2": {"Vzz_1e21_V_per_m2": 2.64, "asymmetry": 0.1, "isotope": "2H", "quadrupole_coupling_size_MHz": 0.182, "highest_NQR_line_MHz": 0.141}, "H3": {"Vzz_1e21_V_per_m2": 2.86, "asymmetry": 0.09, "isotope": "2H", "quadrupole_coupling_size_MHz": 0.198, "highest_NQR_line_MHz": 0.153}, "H4": {"Vzz_1e21_V_per_m2": 2.66, "asymmetry": 0.17, "isotope": "2H", "quadrupole_coupling_size_MHz": 0.184, "highest_NQR_line_MHz": 0.146}, "H5": {"Vzz_1e21_V_per_m2": 2.91, "asymmetry": 0.02, "isotope": "2H", "quadrupole_coupling_size_MHz": 0.201, "highest_NQR_line_MHz": 0.152}, "H6": {"Vzz_1e21_V_per_m2": 2.64, "asymmetry": 0.07, "isotope": "2H", "quadrupole_coupling_size_MHz": 0.183, "highest_NQR_line_MHz": 0.14}, "H7": {"Vzz_1e21_V_per_m2": 2.85, "asymmetry": 0.05, "isotope": "2H", "quadrupole_coupling_size_MHz": 0.197, "highest_NQR_line_MHz": 0.15}, "H8": {"Vzz_1e21_V_per_m2": 2.64, "asymmetry": 0.09, "isotope": "2H", "quadrupole_coupling_size_MHz": 0.182, "highest_NQR_line_MHz": 0.141}, "H9": {"Vzz_1e21_V_per_m2": 2.83, "asymmetry": 0.03, "isotope": "2H", "quadrupole_coupling_size_MHz": 0.195, "highest_NQR_line_MHz": 0.148}, "H10": {"Vzz_1e21_V_per_m2": 2.82, "asymmetry": 0.04, "isotope": "2H", "quadrupole_coupling_size_MHz": 0.195, "highest_NQR_line_MHz": 0.148}, "H11": {"Vzz_1e21_V_per_m2": 2.89, "asymmetry": 0.05, "isotope": "2H", "quadrupole_coupling_size_MHz": 0.2, "highest_NQR_line_MHz": 0.152}, "H12": {"Vzz_1e21_V_per_m2": 3.47, "asymmetry": 0.19, "isotope": "2H", "quadrupole_coupling_size_MHz": 0.24, "highest_NQR_line_MHz": 0.191}, "H13": {"Vzz_1e21_V_per_m2": 2.73, "asymmetry": 0.07, "isotope": "2H", "quadrupole_coupling_size_MHz": 0.189, "highest_NQR_line_MHz": 0.145}, "F1": {"Vzz_1e21_V_per_m2": 11.8, "asymmetry": 0.07}, "F2": {"Vzz_1e21_V_per_m2": 11.2, "asymmetry": 0.27}, "F3": {"Vzz_1e21_V_per_m2": 11.4, "asymmetry": 0.1}}}, "ground_state": {"method": "r²SCAN+rVV10", "program": "dft", "energy_above_hull_meV_per_atom": 267, "magnetic_order": "none"}, "notes_on_the_results": {"notes": ["By Löwdin's projections, N1's p orbital along the axis of Vzz holds 1.13 electrons, and the two across it 1.06 each on average; N2's p orbital along the axis of Vzz holds 1.62 electrons, and the two across it 1.24 each on average; N4's p orbital along the axis of Vzz holds 1.67 electrons, and the two across it 1.22 each on average. These counts move charge from anions to cations, so they compare only between sites with like neighbours, and to about 0.03 electron. In our tests such counts followed large changes of a gradient, but not always those of about 10%.", "Where the asymmetry is near 1, Vzz's sign and axis say little."]}, "run_times": {"this_property": ["r²SCAN+rVV10 single point with electric field gradients (73 atoms, 60 k-points): 25 s on 16 vCPUs (AMD EPYC).", "r²SCAN+rVV10 single point (73 atoms, 60 k-points): 86 s on 16 vCPUs (Intel Xeon).", "Together these used 30 vCPU-minutes."]}}